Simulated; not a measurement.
{"material": "amorphous Y₃₇Hf₃₃Zr₃₀ oxide", "nominal_atomic_percent": {"Hf": 11.72, "O": 64.48, "Y": 13.14, "Zr": 10.66}, "how_its_cells_were_made": "The learned potential PET-MAD-S 1.6 cooled 6 melts of about 101 atoms (starting temperature 4300 to 4500 K) at 95 to 290 K/ps, with its pressure corrected to DFT's, to 45% of their starting temperature, and then to 300 K in a few ps. VASP, in r²SCAN+rVV10 without spin, then relaxed each glass's atoms and volume at 0 K. Springs kept the hot anions from pairing. So fast a quench leaves more disorder than a real glass has, and the composition may really crystallise or unmix.", "cells": 6, "density": {"method": "The volume that VASP's r²SCAN+rVV10 gave after the learned potential's quench.", "known_error": "It was 4% from the measured density (root mean square) in 45 oxide glasses and dense films.", "g_per_cm3": 6.66}, "thermal_conductivity": {"method": "Calculated by the harmonic theory of Allen and Feldman, in r²SCAN+rVV10 without spin, by our plane-wave PAW DFT code. That relaxed each cell's atoms again at its volume, to 0.003 eV/Å, and found its force constants by perturbation theory, at 500 eV and Γ. They were interpolated to 4×4×4 wavevectors, with the long-ranged forces of the Born charges. A mode's diffusivity sums its couplings to the others by the heat flux, and we gave that sum's delta function a Gaussian's standard deviation of 1 to 1.1 meV, which is four spacings of the lower half of the modes. The modes have Bose–Einstein statistics, and the structure is frozen at every temperature. Anharmonicity, the long free paths of sound waves, any electrons' heat and a film's interfaces are left out.", "known_error": "It usually reads low, and it failed its check on films. For about 55 bulk oxide glasses at room temperature, it gave a median 0.8 of the measured value, and 0.65 to 1.1 for eight in ten. About a quarter of those were measured as diffusivities, which we multiplied by our own heat capacities. For 19 oxide and nitride films the median was 0.8 too, but that range was 0.5 to 1.6, and it predicted the changes between one laboratory's films no better than assuming none. In–Zn and In–Ga–Zn oxides read 0.45 to 0.75, and no oxide of Hf or Zr could be checked. Other temperatures are nearly unchecked, and the cold values can be much lower still, as Si₃N₄'s was at 100 K.", "numerical_tests": "In tests on three to fourteen oxide cells each, other k-points, a higher cutoff or HSE06 moved the value at 300 K by under 2%. Twice the atoms moved Al₂O₃'s by 2%, and SiO₂'s by −1 ± 8%. VASP's force constants, with our own sum, agreed within 3% in two cells.", "cautions": ["Some of these results are doubtful; see the notes after them."], "at_300_k_w_per_m_k": 0.896, "its_standard_error_over_the_cells": 0.007, "by_cell_at_300_k_w_per_m_k": {"1": 0.909, "2": 0.885, "3": 0.901, "4": 0.916, "5": 0.872, "6": 0.894}, "thermal_diffusivity_at_300_k_mm2_per_s": 0.366, "by_temperature_w_per_m_k": {"100 K": 0.445, "150 K": 0.622, "200 K": 0.748, "250 K": 0.835, "300 K": 0.896, "400 K": 0.97, "500 K": 1.01, "600 K": 1.03}, "notes_on_the_results": {"cautions": ["In cells 4 and 6, the Bragg reflections are near or over our limit for a glass, so there may be some crystalline order."]}}, "minimum_thermal_conductivity": {"method": "Cahill and Pohl's formula, for comparison, with the speeds of sound from Voigt's averages of VASP's r²SCAN+rVV10 elastic constants. For those a learned potential proposed how the ions follow a strain.", "known_error": "For about 75 oxides and nitrides, the value at 300 K was a median 1.0 times the measured one, and 0.7 to 1.6 for eight in ten. Such cells' Young's moduli average about a fifth under the measured ones, so the speeds are probably a tenth low.", "longitudinal_and_transverse_speeds_km_per_s": [5.38, 2.75], "at_300_k_w_per_m_k": 0.96, "at_high_temperature_w_per_m_k": 1.1}, "thermodynamics": {"method": "Our harmonic sums over the same r²SCAN+rVV10 modes of our DFT code, at constant volume.", "known_error": "They weren't checked against measurements. They leave out anharmonicity, expansion, the glass transition and the configurational entropy.", "heat_capacity_j_per_g_k": {"100 K": 0.152, "150 K": 0.232, "200 K": 0.293, "250 K": 0.337, "300 K": 0.368, "400 K": 0.407, "500 K": 0.428, "600 K": 0.441}, "vibrational_entropy_at_300_k_j_per_k_and_mole_of_atoms": 20.3, "zero_point_energy_mev_per_atom": 64.6}, "vibrations": {"method": "Our sums over the same harmonic r²SCAN+rVV10 modes and Allen–Feldman diffusivities of our DFT code, with the cells pooled. A participation ratio is 1 where all atoms share a mode's energy equally.", "known_error": "They weren't checked against measurements. In four cells of various glasses, VASP's wavenumbers agreed within about 5 cm⁻¹ (root mean square). So small a cell describes the lowest band poorly, and overstates a localised mode's participation ratio.", "columns": ["per cent of the modes", "their mean diffusivity in mm²/s", "per cent of the conductivity at 300 K", "their mean participation ratio at Γ", "per cent of the infrared intensity at Γ, by the Born charges of every cell"], "by_wavenumber_per_cm": {"0 to 50": [1.4, 0.966, 4.8, 0.16, 0.2], "50 to 100": [7.1, 0.537, 13.2, 0.25, 0.9], "100 to 150": [10.1, 0.439, 15.1, 0.29, 2.0], "150 to 200": [9.5, 0.414, 13.0, 0.35, 3.8], "200 to 250": [9.2, 0.358, 10.5, 0.39, 7.3], "250 to 300": [8.6, 0.306, 8.0, 0.42, 12.5], "300 to 350": [8.1, 0.306, 7.1, 0.38, 17.0], "350 to 400": [7.6, 0.321, 6.6, 0.37, 17.7], "400 to 450": [7.5, 0.313, 5.9, 0.34, 12.8], "450 to 500": [7.4, 0.284, 4.9, 0.32, 8.0], "500 to 550": [6.4, 0.279, 3.8, 0.3, 6.7], "550 to 600": [5.1, 0.28, 2.8, 0.29, 4.6], "600 to 650": [3.8, 0.258, 1.7, 0.27, 2.3], "650 to 700": [3.1, 0.261, 1.3, 0.25, 1.7], "700 to 750": [3.2, 0.205, 0.9, 0.18, 1.3], "750 to 800": [1.7, 0.108, 0.2, 0.09, 1.0], "800 to 850": [0.3, 0.058, 0.0, 0.07, 0.1]}}, "dielectric_response": {"method": "Perturbation theory in r²SCAN+rVV10 by our DFT code, on a shifted 2×2×2 mesh, with the ions' part from the harmonic modes at Γ. One soft mode can dominate that part in a cell, so these are medians over every cell.", "known_error": "These weren't themselves checked against measurements. In 356 oxide cells both constants were a median 2% above those of a method in VASP, whose static constant erred by about 25% against measured oxides. That one was 1.6 to 1.8 times too high for five of nine films with much La or Zr, and only 0.4 to 0.6 of the four highest measured constants, those of Nb₂O₅, SrTa₂O₆, LaLuO₃ and a bismuth borate.", "electronic_dielectric_constant": 4.27, "static_dielectric_constant": 21.4, "mean_born_charges_e": {"Hf": 4.87, "O": -2.5, "Y": 3.87, "Zr": 5.0}}, "notes_on_the_results": {"remarks": ["1 of the 6 melts showed Bragg peaks at first, and ended amorphous only when cooled again, faster."]}, "run_times": ["r²SCAN+rVV10 relaxation, perturbation theory with a field and Allen–Feldman sums in our DFT code, 6 runs (96 to 104 atoms): 636 to 939 s each on 16 vCPUs (AMD EPYC)."]}